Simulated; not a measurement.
{"formula": "Rb3Cu2F6", "space_group": "I4/mmm", "property": "magnetic ground state among collinear orders", "method": {"name": "r²SCAN", "program": "dft", "known_error": "On oxides and halides that come out as metals without a U in our tests, it told rightly whether a magnet has a net moment or is an antiferromagnet in 25 of 44, and gave moments to 32 of 38 that have no magnetic order. Its competing phases and elements may have used any of our builds. Put on one zero, their energies agreed within 0.13 meV per atom in nine of ten, but about one magnetic run in fifty ended in another state."}, "notes": ["The moments are spins alone, and a site's is that within a sphere whose radius is about 0.4 of its atom's shortest bond.", "A label such as F2 counts that element's sites, in the structure's order.", "Without a U, r²SCAN can turn an insulating oxide or halide with moments into a metal.", "r²SCAN can give a metal moments that are too large, or that the real one lacks, and can choose the wrong order."], "caution": "Some of these results are doubtful; see the notes after them.", "structure": {"cell": {"a": 4.027, "c": 22.71}, "sites": [["Rb", "2a", 0, 0, 0], ["Rb", "4e", 0, 0, 0.1848], ["Cu", "4e", 0, 0, 0.4015], ["F", "4e", 0, 0, 0.3086], ["F", "8g", 0, 0.5, 0.0871]], "relaxed_in": "r²SCAN", "starting_structure": "a calculated one from the Alexandria database"}, "values": {"magnetic_order": "ferromagnetic", "kind_of_order_is_decided_in_this_method": false, "net_moment_μB_per_formula_unit": 1.0, "magnetisation_T": 0.063, "site_moments_μB": {"Cu": 0.43, "F2": 0.05}, "spin_polarisation_at_fermi_level_percent": -100, "whole_band_gap_of_the_insulating_spin_eV": 2.11, "list_of_orders": [{"order": "parallel spins", "energy_meV_per_magnetic_atom": 0}, {"order": "spins opposed in none of the Cu–Cu pairs at 4.03 Å, none at 4.47 Å and all at 7.45 Å", "energy_meV_per_magnetic_atom": 0.0}, {"order": "spins opposed in none of the Cu–Cu pairs at 4.03 Å, all at 4.47 Å and all at 7.45 Å", "energy_meV_per_magnetic_atom": 0.1}, {"order": "spins opposed in none of the Cu–Cu pairs at 4.03 Å, all at 4.47 Å and none at 7.45 Å", "energy_meV_per_magnetic_atom": 0.1}, {"order": "spins opposed in all of the Cu–Cu pairs at 4.03 Å, all at 4.47 Å and half at 7.45 Å", "energy_meV_per_magnetic_atom": 49}]}, "ground_state": {"method": "r²SCAN", "program": "dft", "energy_above_hull_meV_per_atom": 87}, "notes_on_the_results": {"notes": ["By their coarse meshes of k-points, the list's energies can be several meV off.", "The polarisation is averaged over about 0.1 eV, and is negative since it favours the minority spin.", "The magnetic order is undecided, since the lowest states are too close to rank with confidence. One of them has opposed spins and no net moment, and the values are for another. The pairs that F bridges at over 140° are Cu–F–Cu at 4.03 Å (165°).", "This is the lowest state found from ten collinear starts. The list's distances and energies, per Cu, are from rougher runs with fewer k-points, on the structure relaxed from parallel spins. The list leaves out further states, from +1.0 up.", "The Cu ions lie on a symmetry axis and, by a rough count from the net moment, may have their d level partly filled, and no run started from a Jahn–Teller distortion that alternates from ion to ion. So r²SCAN could have missed a gap that needs such a distortion, or an order of the orbitals or charges.", "It is a half-metal, with its gap in the majority spin."]}}